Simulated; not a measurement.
{"formula": "C20H18FeO", "space_group": "P2_1", "property": "Mössbauer parameters", "of": {"nucleus": "57Fe"}, "method": {"name": "r²SCAN+rVV10", "program": "dft", "known_error": "In our tests its isomer shifts missed 37 measured ones by 0.07 mm/s on average, and its splittings were typically a quarter off, but far more in FeSi, FeP and FeSe and where d orbitals are nearly degenerate."}, "notes": ["The parameters are for atoms at rest. Velocities are for the γ ray of 14.41 keV. The splitting has the sign of eQVzz, for the excited level's tabulated quadrupole moment Q of +160 mb (Stone, IAEA, INDC(NDS)-0833, 2021).", "The isomer shift is against α-iron, at room temperature, from the density at the nucleus by a straight line that is fitted to the measured shifts of 37 sites.", "The remaining notes are on the crystal's structure and ground state.", "In a crystal of molecules, the gap in r²SCAN+rVV10 was typically 35 to 45% narrower than by G₀W₀ in our tests."], "structure": {"cell": {"a": 7.257, "b": 10.399, "c": 9.671, "beta": 99.86}, "sites": [["Fe", "2a", 0.237, -0.001, 0.4242], ["H", "2a", 0.0433, 0.2009, 0.1312], ["H", "2a", 0.0664, 0.4638, 0.4404], ["H", "2a", 0.124, 0.574, 0.6957], ["H", "2a", 0.0889, 0.9473, 0.1427], ["H", "2a", 0.1006, 0.1659, 0.869], ["H", "2a", 0.181, 0.7702, 0.5583], ["H", "2a", 0.229, 0.5926, 0.1673], ["H", "2a", 0.2295, 0.2656, 0.3921], ["H", "2a", 0.2378, 0.1639, 0.6481], ["H", "2a", 0.3009, 0.3609, 0.1649], ["H", "2a", 0.268, 0.6507, 0.9329], ["H", "2a", 0.2797, 0.7618, 0.3031], ["H", "2a", 0.2913, 0.3401, 0.7979], ["H", "2a", 0.3578, 1.0069, 0.9065], ["H", "2a", 0.3432, 0.1532, 0.1466], ["H", "2a", 0.3882, 0.4385, 0.5646], ["H", "2a", 0.4699, 0.5425, 0.8187], ["H", "2a", 0.4736, 0.961, 0.6754], ["C", "2a", -0.007, 0.9319, 0.4703], ["C", "2a", 0.0124, 0.303, 0.1304], ["C", "2a", 0.0364, 0.491, 0.6654], ["C", "2a", 0.0692, 0.064, 0.869], ["C", "2a", 0.077, 0.9247, 0.2499], ["C", "2a", 0.1161, 0.5231, 0.1504], ["C", "2a", 0.1233, 0.8292, 0.4695], ["C", "2a", 0.1568, 0.3926, 0.15], ["C", "2a", 0.173, 0.8435, 0.8902], ["C", "2a", 0.1757, 0.825, 0.3338], ["C", "2a", 0.2135, 0.9746, 0.8897], ["C", "2a", 0.3158, 0.1861, 0.4359], ["C", "2a", 0.3275, 0.7443, 0.9101], ["C", "2a", 0.3224, 0.1333, 0.5726], ["C", "2a", 0.4016, 0.3101, 0.879], ["C", "2a", 0.4371, 0.1116, 0.3649], ["C", "2a", 0.4479, 0.0264, 0.5875], ["C", "2a", 0.4757, 0.7779, 0.0272], ["C", "2a", 0.4807, 0.5134, 0.5403], ["C", "2a", 0.4719, 0.1304, 0.2194], ["O", "2a", 0.3965, 0.7344, 0.7806]], "relaxed_in": "r²SCAN+rVV10", "starting_structure": "a measured one from the Crystallography Open Database"}, "values": {"sites": {"Fe": {"isomer_shift_mm_per_s": 0.39, "quadrupole_splitting_mm_per_s": 1.93, "Vzz_1e21_V_per_m2": 11.6, "asymmetry": 0.05, "Vzz_axis": "at 35° to its shortest bond (to C)"}}}, "ground_state": {"method": "r²SCAN+rVV10", "program": "dft", "energy_above_hull_meV_per_atom": 252, "magnetic_order": "none"}, "notes_on_the_results": {"notes": ["By Löwdin's projections, Fe's d orbitals hold 6.88 electrons, and dxy + dx²−y² − (dxz + dyz)/2 − dz² is +0.63, with z along the axis of Vzz. These counts move charge from anions to cations, so they compare only between sites with like neighbours, and to about 0.03 electron. A positive imbalance makes Vzz more positive, but uneven p orbitals, which aren't counted, often outweigh it.", "The remaining notes are on the crystal's structure and ground state.", "Its volume ends 7% smaller than in the measured structure from which it began. The calculation leaves out thermal and zero-point expansion."]}, "run_times": {"this_property": ["r²SCAN+rVV10 single point with electric field gradients (80 atoms, 60 k-points): 59 s on 16 vCPUs (Intel Xeon).", "r²SCAN+rVV10 single point (80 atoms, 60 k-points): 87 s on 16 vCPUs (Intel Xeon).", "Together these used 39 vCPU-minutes."]}}